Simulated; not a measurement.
{"formula": "TmMn6Ge6", "space_group": "P6/mmm", "property": "optical response and colour of a metal", "method": {"name": "r²SCAN", "program": "our DFT code", "known_error": "In our tests on 21 metals, its reflectance near 633 nm missed the measured one by 4 percentage points in the median, but by 19 to 28 in copper, TiN and AuAl₂, and in an earlier test by 38 in VN."}, "notes": ["The spectrum is that of independent particles, without local fields or spin–orbit coupling. The free electrons' damping isn't calculated, but taken as 0.1 eV. The transitions between bands are smeared by 0.1 eV, and their lifetimes, which would smooth peaks and dips, are left out.", "A reflectance is a flat surface's at normal incidence, and the colour is that of its mirror reflection in daylight. They and ε are means over polarisations. The film is free-standing and has that mean ε, and the sunlight is AM1.5G. The sphere is far smaller than the wavelength, and a value for a range is a mean over photon energy.", "These are the figures of the magnetic order that is given, and can change much with that order. The plasma energy and colour can be far off if the moments are false. The 4f electrons of Tm are held in the core, so every transition from or to them is missing.", "The lowest plasmon is taken as the first energy at which ε₁ rises through zero with an ε₂ under 2, or under 5 if that zero is sharp. The strongest peak of energy loss can lie far higher. Over 8 eV ε₁ often grazes zero, so the plasmon can be many eV wide, and another zero could have counted. Its energy hasn't been tested against measurement.", "The remaining notes are on the crystal's structure and ground state.", "Tm is calculated as trivalent, with its 4f electrons held in the core, so their moment and levels are left out. Its PAW file is pslibrary's, regenerated with an added f projector that was set by agreement with VASP.", "r²SCAN can give a metal moments that are too large, or that the real one lacks, and can choose the wrong order."], "structure": {"cell": {"a": 5.162, "c": 8.12}, "sites": [["Tm", "1a", 0, 0, 0], ["Mn", "6i", 0.5, 0, 0.2509], ["Ge", "2c", "1/3", "2/3", 0], ["Ge", "2d", "1/3", "2/3", 0.5], ["Ge", "2e", 0, 0, 0.3433]], "relaxed_in": "r²SCAN", "starting_structure": "a measured one from the Crystallography Open Database"}, "values": {"unscreened_plasma_energy_of_free_electrons_eV": 2.08, "least_unscreened_plasma_energy_over_polarisations_eV": 1.36, "polarisation_of_plasmon_and_onset": "across c", "lowest_plasmon_eV": 19.22, "interband_onset_eV": null, "reflectance_percent": {"450 nm": 46, "550 nm": 49, "633 nm": 55, "650 nm": 54}, "permittivity_at_633_nm": {"ε1": 4.7, "ε2": 25}, "interband_ε2": {"0.5 eV": 57, "0.75 eV": 32, "1 eV": 33, "1.25 eV": 30, "1.5 eV": 28, "2 eV": 25, "3 eV": 17, "5 eV": 13}, "colour_CIELAB": {"L*": 76, "a*": 4, "b*": 4, "C*": 6}, "sunlight_absorbed_by_an_opaque_piece_percent": 47, "daylight_through_a_10_nm_film_percent": 24, "width_of_hyperbolic_range_eV": 0.0, "absorption_of_a_small_sphere_in_water_um2_per_um3": {"400 to 700 nm": 12, "700 to 1350 nm": 4.0}, "mean_interband_ε2_from_800_to_2500_nm": 34}, "ground_state": {"method": "r²SCAN", "program": "our DFT code", "energy_above_hull_meV_per_atom": 11, "magnetic_order_without_4f_moments": "antiferromagnetic"}, "notes_on_the_results": {"notes": ["The free electrons' plasma energy is 2.08 eV (2.4 across c and 1.4 along c). The plasmon is given for light polarised across c, where the crystal conducts best. That polarisation's ε₁ first rises through zero at 0.39 eV, but with an ε₂ of 44 that is too damped to count as a plasmon. The lowest zero that is sharp, or has little loss, is the plasmon at 19.22 eV.", "For light polarised across c, the ε₂ of the transitions between bands is already over 1 at 0.3 eV, the lowest energy that is looked at, so no onset is given. A clear window, in which it stays under 1 just above the plasmon, is looked for only where the plasmon lies under 5 eV.", "The absorption of a small sphere of it in water has no strong, clear peak between 0.5 and 5 eV, but rises to 38 μm² per μm³ by 5 eV. The sphere's plasmon needs ε₁ near −3.5 and a small ε₂.", "From 1.40 eV to 1.97 eV, ε₁ is negative for one polarisation and positive for another, and that is the widest of several such stretches. But to count as hyperbolic it has to be larger in size than ε₂ in both, and no such range is 0.05 eV wide. Within that stretch it comes nearest at 1.68 eV, where ε is 12 + 22i across c and −4.6 + 27i along c."]}, "run_times": {"this_property": ["Our DFT code, r²SCAN single point with independent-particle optics (26 atoms, 300 k-points, 185 empty bands, spin-polarised): 4.5 h on 16 vCPUs (AMD EPYC)."]}}